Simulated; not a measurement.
{"formula": "NbV4Sn", "space_group": "F-43m", "property": "Mössbauer parameters", "of": {"nucleus": "119Sn"}, "method": {"name": "r²SCAN", "program": "dft", "known_error": "In our tests its isomer shifts missed 27 measured ones by 0.12 mm/s on average, and its splittings were typically a quarter off, and too large for tin(II)."}, "notes": ["The parameters are for atoms at rest. Velocities are for the γ ray of 23.87 keV.", "The hyperfine field rests on the calculated magnetic order, leaves out its orbital and dipolar parts, and isn't given as a value. At Sb in Pd₂MnSb it was 15% too large (Phys. Rev. C 13, OSTI 7362589).", "The isomer shift is against CaSnO₃ or SnO₂, from the density at the nucleus by a straight line that is fitted to the measured shifts of 27 sites. How well it ranks similar crystals hasn't been tested.", "The values leave out spin–orbit coupling."], "caution": "The crystal's structure or ground state is in some doubt; see the notes after the results.", "structure": {"cell": {"a": 7.156}, "sites": [["Nb", "4a", 0, 0, 0], ["V", "16e", 0.6274, 0.6274, 0.6274], ["Sn", "4c", 0.25, 0.25, 0.25]], "relaxed_in": "r²SCAN", "starting_structure": "a calculated one from the Alexandria database"}, "values": {"sites": {"Sn": {"isomer_shift_mm_per_s": 1.2, "quadrupole_splitting_mm_per_s": 0, "contact_hyperfine_field_T": null}}}, "ground_state": {"method": "r²SCAN", "program": "dft", "energy_above_hull_meV_per_atom": 103, "magnetic_order": "ferromagnetic", "kind_of_order_is_decided_in_this_method": false}, "notes_on_the_results": {"notes": ["At Sn the calculation gives a contact hyperfine field of −12.6 T, counted as positive along the crystal's net spin moment.", "By Löwdin's projections, Sn's valence shell holds 1.27 s and 3.20 p electrons. These counts move charge from anions to cations, so they compare only between sites with like neighbours, and to about 0.03 electron. In a few test crystals an s electron was worth about +3.6 mm/s of shift, and a p electron −0.4.", "The remaining notes are on the crystal's structure and ground state.", "The magnetic order is undecided, since the lowest states are too close to rank with confidence. DFT often gives a metal weak moments that the real one lacks, so this one's may not be real."]}, "run_times": {"this_property": ["r²SCAN single point with electric field gradients (6 atoms, 16×16×16 k-mesh, spin-polarised): 27 s on 16 vCPUs (AMD EPYC).", "r²SCAN single point with electric field gradients (6 atoms, 13×13×13 k-mesh, spin-polarised): 54 s on 4 vCPUs (AMD EPYC).", "r²SCAN single point (6 atoms, 1,024 k-points, spin-polarised): 34 s on 4 vCPUs (AMD EPYC).", "Together these used 13 vCPU-minutes."]}}